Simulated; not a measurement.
{"formula": "ZrO2", "space_group": "Pca2_1", "property": "core-level binding energy in X-ray photoemission", "of": {"line": "O 1s"}, "method": {"name": "HSE06 without the valence electrons' spin–orbit coupling, with a core electron taken out of one atom in a supercell of 48 atoms, and the valence electrons relaxed (ΔSCF)", "program": "dft", "known_error": "In our tests without moments, this calculation in HSE06 missed 25 measured lines of B to Ti by 0.45 eV on average, mostly on the low side."}, "notes": ["The hole leaves the supercell charged. The DFT code adds 0.51 eV for its periodic images, with the electrons' permittivity of 4.9 to 5.2 that it gives in r²SCAN.", "Counted from the valence band's top, an energy tells as much of that top as of the atom's charge, and a spectrum that is counted from the Fermi level would lie higher.", "The sites of O are numbered as the structure lists them, and a value without a site is the mean over its atoms.", "The energies are the calculation's own, with no measured line to set their scale. In the supercell, the DFT code's search for a lower state of the electrons was off. Satellites, vibrations and surfaces are left out.", "The remaining notes are on the crystal's structure and ground state.", "The gap in r²SCAN is typically 20 to 30% too narrow, by our tests."], "values": {"binding_energy_from_the_valence_band_top_eV": 526.46, "binding_energy_from_the_valence_band_top_by_site_eV": {"O1": 526.23, "O2": 526.69}, "counted_from": "the valence band's top"}, "structure": {"cell": {"a": 5.287, "b": 5.073, "c": 5.098}, "sites": [["Zr", "4a", 0.0306, 0.2336, 0], ["O", "4a", 0.1342, 0.4323, 0.3582], ["O", "4a", 0.2294, 0.9637, 0.7512]], "relaxed_in": "r²SCAN", "starting_structure": "a calculated one from the Materials Project"}, "ground_state": {"method": "r²SCAN", "program": "dft", "energy_above_hull_meV_per_atom": 17, "magnetic_order": "none"}, "notes_on_the_results": {"notes": ["The same calculation in plain r²SCAN gives a mean of 527.84 eV. Part of that difference is the core's own, and alike in all of the element's crystals.", "The remaining notes are on the crystal's structure and ground state.", "The crystal lies 17 meV per atom above another structure of this formula, a measured one (COD 2300296) in space group P2_1/c."]}, "run_times": {"this_property": ["HSE06 single point (12 atoms, 32 k-points): 11 s on 16 vCPUs (AMD EPYC).", "r²SCAN DFPT permittivity and Born charges with their ground state (12 atoms, 72 k-points, further k-points of its own for the field's response): 13 s on 16 vCPUs (Intel Xeon).", "pydefect, image-charge correction: 3 s on 4 vCPUs (Intel Xeon).", "HSE06 ΔSCF core-level binding energy from a ground state and a spin-polarised core-hole run, 2 runs (48 atoms, 2×2×2 k-mesh): 12 to 13 min each on 16 vCPUs (AMD EPYC).", "r²SCAN single point (12 atoms, 32 k-points): 6 s on 4 vCPUs (AMD EPYC).", "r²SCAN ΔSCF core-level binding energy from a ground state and a spin-polarised core-hole run, 2 runs (48 atoms, 2×2×2 k-mesh): 28 to 33 s each on 16 vCPUs (AMD EPYC).", "Together these used 6.9 vCPU-hours."]}}